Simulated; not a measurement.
{"formula": "Ti6RhPt5", "space_group": "C2/m", "property": "orbital make-up of the electronic states", "method": {"name": "r²SCAN, with Löwdin's projections of the states", "program": "our DFT code", "known_error": "In our tests on 61 crystals, our DFT code and VASP agreed within 0.05 eV on a centre and 1 point on a share nine times in ten, but another choice of orbitals often changes a share by 10 to 60% of itself, and typically moves a centre by 0.1 eV, or by 0.3 for an early metal's d and 0.7 for a metal's p."}, "notes": ["Our DFT code projects the states on free atoms' orbitals, made orthogonal by Löwdin's method, and our own script averages over energy, so counts and shares are approximate.", "A shell's centre is the mean energy of the middle 80% of its filled states, over all its element's atoms, and its marks are the means around their 10% and 90% points. Its count includes its share of the bonds, so a formally empty shell has one too.", "Energies are from the Fermi level, and states are counted down to −12 eV, or −17 for Ti 3d. A shell may have gaps between its marks, so its centre is a mean and needn't be a level. Weight in a distant band can pull a mark far out, and the centre too.", "Densities of states are of both spins, and are converged to about 5%, except beside narrow peaks and in dips. Those at the Fermi level are averaged over about 0.1 eV, so beside a steep edge they take in its tail.", "The rest of the states lies in shells that aren't named, such as most elements' outer s, or in no orbital, as between the atoms. Most metals' empty p shells aren't projected on, so their neighbours' counts and shares take in part of that weight.", "These states are calculated without spin–orbit coupling, which would split Pt 5d.", "The remaining notes are on the crystal's structure and ground state.", "r²SCAN can give a metal moments that are too large, or that the real one lacks, and can choose the wrong order."], "structure": {"cell": {"a": 13.646, "b": 5.656, "c": 4.751, "beta": 92.58}, "sites": [["Ti", "4g", 0, 0.248, 0], ["Ti", "8j", 0.1655, 0.2489, 0.6627], ["Rh", "2c", 0, 0, 0.5], ["Pt", "2d", 0, 0.5, 0.5], ["Pt", "4i", 0.1666, 0, 0.1644], ["Pt", "4i", 0.3338, 0, 0.8347]], "relaxed_in": "r²SCAN", "starting_structure": "a calculated one from the Alexandria database"}, "values": {"filled_shells": {"Ti 3d": {"electrons_per_atom": 2.8, "centre_eV": -2.15, "lower_mark_eV": -5.3, "upper_mark_eV": -0.3}, "Rh 4d": {"electrons_per_atom": 8.3, "centre_eV": -2.95, "lower_mark_eV": -5.0, "upper_mark_eV": -1.5}, "Pt 5d": {"electrons_per_atom": 8.9, "centre_eV": -4.22, "lower_mark_eV": -5.7, "upper_mark_eV": -2.3}}, "states_at_the_fermi_level_per_eV_per_atom": 0.61, "mean_states_per_eV_per_atom_in_ranges_from_the_fermi_level": {"−1.5 to 0 eV": 0.75, "−0.3 to 0 eV": 0.68, "0 to 0.3 eV": 0.62, "0 to 1.5 eV": 1.01}, "shares_at_the_fermi_level_percent": {"Ti 3d": 70, "Pt 5d": 13, "Rh 4d": 4, "the rest": 13}, "states_at_the_fermi_level_per_eV_per_atom_of_its_element": {"Ti 3d": 0.86, "Rh 4d": 0.31, "Pt 5d": 0.19}}, "ground_state": {"method": "r²SCAN", "program": "our DFT code", "energy_above_hull_meV_per_atom": 18, "magnetic_order": "antiferromagnetic"}, "notes_on_the_results": {"notes": ["Within 1.5 eV of the Fermi level the density of states, per eV and atom and averaged over about 0.1 eV, is highest (1.62) at +1.25 eV. Within 1.5 eV of the Fermi level it is lowest (0.60) at +0.10 eV."]}, "run_times": {"this_property": ["Our DFT code, r²SCAN single point with density of states (24 atoms, 7×7×7 k-mesh, 14×14×14 k-mesh for the density of states, spin-polarised): 24 min on 16 vCPUs (Intel Xeon)."]}}